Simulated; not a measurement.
{"material": "β-Al₁.₂₅In₀.₅Ga₀.₂₅O₃/β-Al₀.₅Ga₁.₅O₃ on β-Al₁.₂₅In₀.₅Ga₀.₂₅O₃(010)", "family": "junctions of β-Ga₂O₃'s alloys", "design": {"substrate": "beta-Al1.25In0.5Ga0.25O3", "face": "010", "first": "beta-Al1.25In0.5Ga0.25O3", "second": "beta-Al0.5Ga1.5O3"}, "junction": "β-Al₁.₂₅In₀.₅Ga₀.₂₅O₃/β-Al₀.₅Ga₁.₅O₃ on β-Al₁.₂₅In₀.₅Ga₀.₂₅O₃(010)", "structure": "β-gallia", "substrate": "β-Al₁.₂₅In₀.₅Ga₀.₂₅O₃", "face": "(010)", "method": {"program": "dft", "version": "0.2.0 for most permittivities and relaxations of superlattices", "settings": "PAW at 520 eV. Each layer is relaxed in r²SCAN as a strained bulk crystal. Its band edges are those of a dielectric-dependent hybrid, which is PBE0 with its share of exact exchange set once to the inverse of the layer's electronic permittivity in r²SCAN. r²SCAN adds the shifts from a finer k-mesh and from spin–orbit coupling. The potentials at the atoms of an r²SCAN superlattice line up the two layers, whose middles are held while the interfaces relax, and the barriers are the mean of its two interfaces'."}, "check_against_measurements": {"summary": "The barrier for electrons was compared with 10 measured junctions of β-(Al,Ga)₂O₃ on β-Ga₂O₃ (Bhuiyan et al., 2020, 2021 and 2023; Wakabayashi et al., 2018), each a valence offset from photoemission plus measured gaps, with up to 52% Al, which was rounded to eighths. Its mean error was 0.07 eV in a value and 0.12 eV in a change between two junctions, but nine of the ten come from one laboratory and are uncertain by 0.15 to 0.2 eV, and four are on (100), which isn't offered here since its calculated value depends by up to 0.2 eV on where the alloy's cell is cut. The barrier for holes, on which the type of alignment rests, failed its check, and the face's effect, alloys with In or more Al, other substrates and the gaps are unchecked.", "properties": {"barrier for electrons": {"bar": "met", "least_change_taken_as_resolved": "0.2 eV"}}, "failed": {"barrier for holes": "an error in a change of 0.133 eV, against a bar of 0.06 and 0.125 for predicting no change"}}, "warnings": "An alloy is one small ordered cell, the interfaces are undoped, and the atoms don't vibrate. Whether a layer could be grown, or would relax its strain, separate or take another structure, is untested.", "definitions": "The barrier for electrons is the second layer's conduction edge less the first's, and that for holes is the first's valence edge less the second's. Of the four methods, the last is the result, and the only one that the check against measurements speaks of. The substrate only sets the lattice in the plane. Strain is positive under tension, against a lattice that in an alloy is interpolated linearly between calculated ones.", "barriers_from_the_first_layer_into_the_second_eV": {"r²SCAN": {"electrons": 0.03, "holes": -0.064}, "HSE06": {"electrons": 0.104, "holes": -0.083}, "dielectric-dependent hybrid": {"electrons": 0.041, "holes": -0.231}, "that hybrid with spin–orbit coupling": {"electrons": 0.041, "holes": -0.232}}, "calculated_alignment": "between straddling and staggered, as one barrier is under 0.1 eV", "layers": [{"material": "β-Al₁.₂₅In₀.₅Ga₀.₂₅O₃", "is_an_ordered_model_of_an_alloy": true, "strains_along_the_cell_vectors_in_the_plane_percent": [0.0, 0.0], "principal_strains_in_the_plane_percent": [0.0, 0.0], "strain_along_the_growth_percent": 0.45, "mean_bonds_A": {"In–O": 2.138, "Al–O": 1.974, "Al–O in tetrahedra": 1.783, "Ga–O in tetrahedra": 1.825}, "electronic_permittivity_r2scan": 3.32, "share_of_exact_exchange": 0.301, "orbitals_of_the_edges_r2scan": {"valence": {"O 2p": 0.969, "Al 3p": 0.019}, "conduction": {"O 2s": 0.272, "O 2p": 0.115, "In 5s": 0.267, "In 5p": 0.021, "Al 3s": 0.172, "Al 3p": 0.009, "Ga 4s": 0.142}}, "gap_eV": {"r²SCAN": 3.273, "HSE06": 4.345, "dielectric-dependent hybrid": 5.589, "that hybrid with spin–orbit coupling": 5.591}, "structure_before_relaxing_A": {"symbols": ["O", "O", "O", "O", "O", "O", "O", "O", "O", "O", "O", "O", "In", "In", "Al", "Al", "Al", "Al", "Al", "Ga"], "cell": [[5.796, 0.0, 0.0], [-2.772943, 12.023382, 0.0], [0.0, 0.0, 3.052]], "positions": [[0.180024, 1.983858, 0.0], [2.783429, 2.080045, 0.0], [0.114192, 5.963597, 0.0], [2.908865, 6.059784, 0.0], [0.239628, 9.943337, 0.0], [2.843033, 10.039524, 0.0], [4.295336, 0.048094, 1.526], [1.6261, 3.931646, 1.526], [4.229504, 4.027833, 1.526], [-1.206447, 7.995549, 1.526], [1.396957, 8.091736, 1.526], [-1.272279, 11.975288, 1.526], [3.033255, 4.08795, 0.0], [-0.010198, 7.935432, 0.0], [1.376273, 1.923741, 1.526], [1.646784, 10.099641, 1.526], [4.358255, 1.082104, 0.0], [-1.335198, 10.941277, 0.0], [0.051273, 4.929586, 1.526], [2.971784, 7.093795, 1.526]]}, "structure_after_relaxing_A": {"symbols": ["O", "O", "O", "O", "O", "O", "O", "O", "O", "O", "O", "O", "In", "In", "Al", "Al", "Al", "Al", "Al", "Ga"], "cell": [[5.796, 0.0, 0.0], [-2.772943, 12.023382, 0.0], [0.0, 0.0, 3.065629]], "positions": [[0.158764, 1.756572, 0.0], [2.737411, 1.861389, 0.0], [0.141021, 5.768634, 0.0], [2.864373, 6.169412, 0.0], [0.282814, 10.167092, 0.0], [2.852048, 10.274099, 0.0], [4.307648, 0.109487, 1.532814], [1.438601, 3.718016, 1.532814], [4.353495, 3.993403, 1.532814], [-1.283507, 8.101518, 1.532814], [1.555545, 8.332977, 1.532814], [-1.294039, 11.923771, 1.532814], [2.961758, 4.014825, 0.0], [0.090115, 7.97095, 0.0], [1.30202, 1.74214, 1.532814], [1.69919, 10.295278, 1.532814], [4.338214, 0.999492, 0.0], [-1.320694, 11.020765, 0.0], [0.05937, 4.84334, 1.532814], [2.986421, 7.170659, 1.532814]]}}, {"material": "β-Al₀.₅Ga₁.₅O₃", "is_an_ordered_model_of_an_alloy": true, "strains_along_the_cell_vectors_in_the_plane_percent": [0.61, 1.62], "principal_strains_in_the_plane_percent": [0.35, 2.26], "strain_along_the_growth_percent": -1.13, "mean_bonds_A": {"Al–O": 1.949, "Ga–O": 1.999, "Ga–O in tetrahedra": 1.85}, "electronic_permittivity_r2scan": 3.57, "share_of_exact_exchange": 0.28, "orbitals_of_the_edges_r2scan": {"valence": {"O 2p": 0.983, "Ga 4p": 0.006, "Ga 3d": 0.006}, "conduction": {"O 2s": 0.302, "O 2p": 0.047, "Al 3s": 0.075, "Ga 4s": 0.56, "Ga 4p": 0.016}}, "gap_eV": {"r²SCAN": 3.239, "HSE06": 4.366, "dielectric-dependent hybrid": 5.399, "that hybrid with spin–orbit coupling": 5.4}, "structure_before_relaxing_A": {"symbols": ["O", "O", "O", "O", "O", "O", "O", "O", "O", "O", "O", "O", "Al", "Al", "Ga", "Ga", "Ga", "Ga", "Ga", "Ga"], "cell": [[5.796, 0.0, 0.0], [-2.772943, 12.023382, 0.0], [0.0, 0.0, 2.983788]], "positions": [[0.180024, 1.983858, 0.0], [2.783429, 2.080045, 0.0], [0.114192, 5.963597, 0.0], [2.908865, 6.059784, 0.0], [0.239628, 9.943337, 0.0], [2.843033, 10.039524, 0.0], [4.295336, 0.048094, 1.491894], [1.6261, 3.931646, 1.491894], [4.229504, 4.027833, 1.491894], [-1.206447, 7.995549, 1.491894], [1.396957, 8.091736, 1.491894], [-1.272279, 11.975288, 1.491894], [3.033255, 4.08795, 0.0], [-0.010198, 7.935432, 0.0], [1.376273, 1.923741, 1.491894], [1.646784, 10.099641, 1.491894], [4.358255, 1.082104, 0.0], [-1.335198, 10.941277, 0.0], [0.051273, 4.929586, 1.491894], [2.971784, 7.093795, 1.491894]]}, "structure_after_relaxing_A": {"symbols": ["O", "O", "O", "O", "O", "O", "O", "O", "O", "O", "O", "O", "Al", "Al", "Ga", "Ga", "Ga", "Ga", "Ga", "Ga"], "cell": [[5.796, 0.0, 0.0], [-2.772943, 12.023382, 0.0], [0.0, 0.0, 2.973035]], "positions": [[0.179551, 1.994068, 0.0], [2.821983, 2.163013, 0.0], [0.107965, 6.020799, 0.0], [2.915092, 6.002583, -0.0], [0.201074, 9.860369, -0.0], [2.843506, 10.029314, -0.0], [4.289992, 0.025056, 1.486518], [1.653965, 3.966941, 1.486518], [4.192649, 4.091784, 1.486518], [-1.169592, 7.931597, 1.486518], [1.369092, 8.05644, 1.486518], [-1.266935, 11.998325, 1.486518], [3.020396, 4.130658, 0.0], [0.002661, 7.892723, -0.0], [1.413272, 1.943867, 1.486518], [1.609785, 10.079514, 1.486518], [4.367563, 1.098955, 0.0], [-1.344506, 10.924427, -0.0], [0.036956, 4.943122, 1.486518], [2.986101, 7.08026, 1.486518]]}}], "superlattice": {"thicknesses_A": {"β-Al₀.₅Ga₁.₅O₃": 10.4, "β-Al₁.₂₅In₀.₅Ga₀.₂₅O₃": 10.7}, "atoms_held": [2, 5, 9, 12, 16, 19, 22, 25, 29, 32, 36, 39, 44, 47, 50, 53, 58, 61, 64, 67, 71, 74, 78, 81, 85, 88, 93, 96, 100, 103, 107, 110, 113, 116, 121, 124, 127, 130, 135, 138], "structure_before_relaxing_A": {"symbols": ["O", "O", "O", "O", "O", "O", "O", "O", "O", "O", "O", "O", "O", "O", "O", "O", "O", "O", "O", "O", "O", "O", "O", "O", "O", "O", "O", "O", "O", "O", "O", "O", "O", "O", "O", "O", "O", "O", "O", "O", "O", "O", "Al", "Al", "Al", "Al", "Al", "Al", "Al", "Ga", "Ga", "Ga", "Ga", "Ga", "Ga", "Ga", "Ga", "Ga", "Ga", "Ga", "Ga", "Ga", "Ga", "Ga", "Ga", "Ga", "Ga", "Ga", "Ga", "Ga", "O", "O", "O", "O", "O", "O", "O", "O", "O", "O", "O", "O", "O", "O", "O", "O", "O", "O", "O", "O", "O", "O", "O", "O", "O", "O", "O", "O", "O", "O", "O", "O", "O", "O", "O", "O", "O", "O", "O", "O", "O", "O", "In", "In", "In", "In", "In", "In", "In", "Al", "Al", "Al", "Al", "Al", "Al", "Al", "Al", "Al", "Al", "Al", "Al", "Al", "Al", "Al", "Al", "Al", "Al", "Ga", "Ga", "Ga"], "cell": [[5.796, 0.0, 0.0], [-2.772943, 12.023382, 0.0], [0.0, 0.0, 21.135324]], "positions": [[0.179551, 1.994068, -0.0], [0.179551, 1.994068, 2.973035], [0.179551, 1.994068, 5.94607], [0.179551, 1.994068, 8.919105], [2.821983, 2.163013, 2.973035], [2.821983, 2.163013, 5.94607], [2.821983, 2.163013, 8.919105], [0.107965, 6.020799, -0.0], [0.107965, 6.020799, 2.973035], [0.107965, 6.020799, 5.94607], [0.107965, 6.020799, 8.919105], [2.915092, 6.002583, 2.973035], [2.915092, 6.002583, 5.94607], [2.915092, 6.002583, 8.919105], [0.201074, 9.860369, -0.0], [0.201074, 9.860369, 2.973035], [0.201074, 9.860369, 5.94607], [0.201074, 9.860369, 8.919105], [2.843506, 10.029314, 2.973035], [2.843506, 10.029314, 5.94607], [2.843506, 10.029314, 8.919105], [4.289992, 0.025056, 1.486518], [4.289992, 0.025056, 4.459553], [4.289992, 0.025056, 7.432588], [1.653965, 3.966941, 1.486518], [1.653965, 3.966941, 4.459553], [1.653965, 3.966941, 7.432588], [1.653965, 3.966941, 10.405623], [4.192649, 4.091784, 1.486518], [4.192649, 4.091784, 4.459553], [4.192649, 4.091784, 7.432588], [-1.169592, 7.931597, 1.486518], [-1.169592, 7.931597, 4.459553], [-1.169592, 7.931597, 7.432588], [-1.169592, 7.931597, 10.405623], [1.369092, 8.05644, 1.486518], [1.369092, 8.05644, 4.459553], [1.369092, 8.05644, 7.432588], [-1.266935, 11.998325, 1.486518], [-1.266935, 11.998325, 4.459553], [-1.266935, 11.998325, 7.432588], [-1.266935, 11.998325, 10.405623], [3.020396, 4.130658, -0.0], [3.020396, 4.130658, 2.973035], [3.020396, 4.130658, 5.94607], [3.020396, 4.130658, 8.919105], [0.002661, 7.892723, 2.973035], [0.002661, 7.892723, 5.94607], [0.002661, 7.892723, 8.919105], [1.413272, 1.943867, 1.486518], [1.413272, 1.943867, 4.459553], [1.413272, 1.943867, 7.432588], [1.609785, 10.079514, 1.486518], [1.609785, 10.079514, 4.459553], [1.609785, 10.079514, 7.432588], [1.609785, 10.079514, 10.405623], [4.367563, 1.098955, -0.0], [4.367563, 1.098955, 2.973035], [4.367563, 1.098955, 5.94607], [4.367563, 1.098955, 8.919105], [-1.344506, 10.924427, 2.973035], [-1.344506, 10.924427, 5.94607], [-1.344506, 10.924427, 8.919105], [0.036956, 4.943122, 1.486518], [0.036956, 4.943122, 4.459553], [0.036956, 4.943122, 7.432588], [2.986101, 7.08026, 1.486518], [2.986101, 7.08026, 4.459553], [2.986101, 7.08026, 7.432588], [2.986101, 7.08026, 10.405623], [0.158764, 1.756572, 11.938437], [0.158764, 1.756572, 15.004066], [0.158764, 1.756572, 18.069695], [2.737411, 1.861389, 11.938437], [2.737411, 1.861389, 15.004066], [2.737411, 1.861389, 18.069695], [2.737411, 1.861389, 0.0], [0.141021, 5.768634, 11.938437], [0.141021, 5.768634, 15.004066], [0.141021, 5.768634, 18.069695], [2.864373, 6.169412, 11.938437], [2.864373, 6.169412, 15.004066], [2.864373, 6.169412, 18.069695], [2.864373, 6.169412, 0.0], [0.282814, 10.167092, 11.938437], [0.282814, 10.167092, 15.004066], [0.282814, 10.167092, 18.069695], [2.852048, 10.274099, 11.938437], [2.852048, 10.274099, 15.004066], [2.852048, 10.274099, 18.069695], [2.852048, 10.274099, 0.0], [4.307648, 0.109487, 10.405622], [4.307648, 0.109487, 13.471251], [4.307648, 0.109487, 16.53688], [4.307648, 0.109487, 19.602509], [1.438601, 3.718016, 13.471251], [1.438601, 3.718016, 16.53688], [1.438601, 3.718016, 19.602509], [4.353495, 3.993403, 10.405622], [4.353495, 3.993403, 13.471251], [4.353495, 3.993403, 16.53688], [4.353495, 3.993403, 19.602509], [-1.283507, 8.101518, 13.471251], [-1.283507, 8.101518, 16.53688], [-1.283507, 8.101518, 19.602509], [1.555545, 8.332977, 10.405622], [1.555545, 8.332977, 13.471251], [1.555545, 8.332977, 16.53688], [1.555545, 8.332977, 19.602509], [-1.294039, 11.923771, 13.471251], [-1.294039, 11.923771, 16.53688], [-1.294039, 11.923771, 19.602509], [2.961758, 4.014825, 11.938437], [2.961758, 4.014825, 15.004066], [2.961758, 4.014825, 18.069695], [0.090115, 7.97095, 11.938437], [0.090115, 7.97095, 15.004066], [0.090115, 7.97095, 18.069695], [0.090115, 7.97095, 0.0], [1.30202, 1.74214, 10.405622], [1.30202, 1.74214, 13.471251], [1.30202, 1.74214, 16.53688], [1.30202, 1.74214, 19.602509], [1.69919, 10.295278, 13.471251], [1.69919, 10.295278, 16.53688], [1.69919, 10.295278, 19.602509], [4.338214, 0.999492, 11.938437], [4.338214, 0.999492, 15.004066], [4.338214, 0.999492, 18.069695], [-1.320694, 11.020765, 11.938437], [-1.320694, 11.020765, 15.004066], [-1.320694, 11.020765, 18.069695], [-1.320694, 11.020765, 0.0], [0.05937, 4.84334, 10.405622], [0.05937, 4.84334, 13.471251], [0.05937, 4.84334, 16.53688], [0.05937, 4.84334, 19.602509], [2.986421, 7.170659, 13.471251], [2.986421, 7.170659, 16.53688], [2.986421, 7.170659, 19.602509]]}, "structure_after_relaxing_A": {"symbols": ["O", "O", "O", "O", "O", "O", "O", "O", "O", "O", "O", "O", "O", "O", "O", "O", "O", "O", "O", "O", "O", "O", "O", "O", "O", "O", "O", "O", "O", "O", "O", "O", "O", "O", "O", "O", "O", "O", "O", "O", "O", "O", "Al", "Al", "Al", "Al", "Al", "Al", "Al", "Ga", "Ga", "Ga", "Ga", "Ga", "Ga", "Ga", "Ga", "Ga", "Ga", "Ga", "Ga", "Ga", "Ga", "Ga", "Ga", "Ga", "Ga", "Ga", "Ga", "Ga", "O", "O", "O", "O", "O", "O", "O", "O", "O", "O", "O", "O", "O", "O", "O", "O", "O", "O", "O", "O", "O", "O", "O", "O", "O", "O", "O", "O", "O", "O", "O", "O", "O", "O", "O", "O", "O", "O", "O", "O", "O", "O", "In", "In", "In", "In", "In", "In", "In", "Al", "Al", "Al", "Al", "Al", "Al", "Al", "Al", "Al", "Al", "Al", "Al", "Al", "Al", "Al", "Al", "Al", "Al", "Ga", "Ga", "Ga"], "cell": [[5.796, 0.0, 0.0], [-2.772943, 12.023382, 0.0], [0.0, 0.0, 21.135324]], "positions": [[0.215917, 1.895795, -0.111343], [0.193689, 1.983459, 2.945765], [0.179551, 1.994068, 5.94607], [0.229252, 1.897055, 8.998974], [2.815595, 2.146311, 2.970985], [2.821983, 2.163013, 5.94607], [2.800838, 2.127793, 8.966293], [0.112333, 5.831229, -0.106021], [0.109167, 6.004729, 2.94061], [0.107965, 6.020799, 5.94607], [0.131561, 6.008375, 8.994254], [2.884556, 5.954449, 3.00335], [2.915092, 6.002583, 5.94607], [2.886816, 5.967033, 8.904742], [0.252155, 10.118047, -0.083865], [0.212343, 9.884526, 2.970852], [0.201074, 9.860369, 5.94607], [0.214259, 9.907848, 8.904983], [2.840718, 10.102184, 2.960372], [2.843506, 10.029314, 5.94607], [2.840391, 10.115762, 8.948916], [4.296732, 0.083075, 1.456932], [4.289992, 0.025056, 4.459553], [4.294139, 0.054159, 7.451371], [1.647119, 3.918981, 1.472823], [1.653965, 3.966941, 4.459553], [1.648999, 3.954614, 7.426831], [1.523822, 3.850417, 10.308846], [4.167634, 4.057616, 1.508888], [4.192649, 4.091784, 4.459553], [4.203988, 4.085257, 7.400536], [-1.276343, 7.961689, 1.684106], [-1.169592, 7.931597, 4.459553], [-1.16717, 7.912676, 7.404102], [-1.231768, 8.005866, 10.204565], [1.446363, 8.121548, 1.608943], [1.369092, 8.05644, 4.459553], [1.373406, 8.058991, 7.422042], [-1.26736, 11.965716, 1.406617], [-1.266935, 11.998325, 4.459553], [-1.258725, 11.993555, 7.43753], [-1.27154, 11.988825, 10.495542], [2.990462, 4.053958, 0.042396], [3.00821, 4.090601, 2.996286], [3.020396, 4.130658, 5.94607], [3.011154, 4.07621, 8.851244], [0.01347, 7.915346, 3.032023], [0.002661, 7.892723, 5.94607], [0.030284, 7.931846, 8.843885], [1.400834, 1.889021, 1.431691], [1.413272, 1.943867, 4.459553], [1.401921, 1.916537, 7.457198], [1.678341, 10.175527, 1.430924], [1.609785, 10.079514, 4.459553], [1.61438, 10.124274, 7.451946], [1.667282, 10.194643, 10.479717], [4.36304, 1.0899, -0.08069], [4.372892, 1.104112, 2.971516], [4.367563, 1.098955, 5.94607], [4.370362, 1.105972, 8.962787], [-1.323411, 10.946836, 2.945025], [-1.344506, 10.924427, 5.94607], [-1.325265, 10.964678, 8.964035], [0.023148, 4.879696, 1.472531], [0.036956, 4.943122, 4.459553], [0.039564, 4.963601, 7.458102], [2.958569, 7.021819, 1.529925], [2.986101, 7.08026, 4.459553], [2.984752, 7.071942, 7.428232], [2.984578, 7.117173, 10.329701], [0.167979, 1.832355, 11.96343], [0.158764, 1.756572, 15.004066], [0.159716, 1.81469, 18.059362], [2.758824, 1.924237, 11.933309], [2.737411, 1.861389, 15.004066], [2.748795, 1.891477, 18.070836], [2.789104, 2.106084, -0.076946], [0.110118, 5.728195, 11.952238], [0.141021, 5.768634, 15.004066], [0.080302, 5.721711, 18.079518], [2.89144, 6.213002, 11.929746], [2.864373, 6.169412, 15.004066], [2.823932, 6.164282, 18.052527], [2.878121, 5.993032, -0.014309], [0.253748, 10.112187, 11.980881], [0.282814, 10.167092, 15.004066], [0.282617, 10.141015, 18.064074], [2.889155, 10.203278, 12.016363], [2.852048, 10.274099, 15.004066], [2.864583, 10.258722, 18.044619], [2.886742, 10.207362, -0.112482], [4.300179, 0.094854, 10.493049], [4.309966, 0.103077, 13.47292], [4.307648, 0.109487, 16.53688], [4.309455, 0.07073, 19.525587], [1.463041, 3.7326, 13.461941], [1.438601, 3.718016, 16.53688], [1.514109, 3.804704, 19.686232], [4.294273, 4.082598, 10.206197], [4.348383, 3.975492, 13.453161], [4.353495, 3.993403, 16.53688], [4.244879, 4.040856, 19.795979], [-1.275247, 8.090188, 13.453592], [-1.283507, 8.101518, 16.53688], [-1.342053, 8.058837, 19.604479], [1.441894, 8.154237, 10.272524], [1.522989, 8.315153, 13.448413], [1.555545, 8.332977, 16.53688], [1.525994, 8.277493, 19.618243], [-1.286209, 11.952085, 13.485931], [-1.294039, 11.923771, 16.53688], [-1.272344, 11.978935, 19.561745], [3.00552, 4.08772, 11.868663], [2.961758, 4.014825, 15.004066], [2.986428, 4.048291, 18.117073], [0.034667, 7.902995, 11.865552], [0.090115, 7.97095, 15.004066], [0.070179, 7.922905, 18.091214], [-0.00241, 7.945325, 0.041255], [1.377775, 1.850841, 10.478229], [1.316187, 1.782898, 13.493014], [1.30202, 1.74214, 16.53688], [1.371882, 1.83007, 19.547111], [1.682368, 10.265944, 13.500142], [1.69919, 10.295278, 16.53688], [1.688854, 10.240617, 19.539209], [4.35613, 1.046355, 11.979255], [4.338214, 0.999492, 15.004066], [4.351861, 1.023538, 18.045039], [-1.317, 11.019833, 11.984587], [-1.320694, 11.020765, 15.004066], [-1.312012, 11.012166, 18.059137], [-1.320975, 11.022106, -0.089068], [0.054379, 4.889314, 10.37536], [0.060275, 4.825733, 13.48177], [0.05937, 4.84334, 16.53688], [0.023902, 4.798054, 19.616059], [2.975088, 7.187145, 13.474248], [2.986421, 7.170659, 16.53688], [2.942771, 7.084409, 19.637804]]}}, "run_times": ["r²SCAN relaxation of a strained layer in the DFT code, 2 runs (20 atoms): 27 to 42 s each on 16 vCPUs (AMD EPYC, Intel Xeon).", "r²SCAN bands and permittivity of a strained layer in the DFT code, 2 runs (20 atoms): 73 to 109 s each on 16 vCPUs (AMD EPYC, Intel Xeon).", "r²SCAN, HSE06, dielectric-dependent hybrid and spin–orbit levels of a strained layer in the DFT code, 2 runs (20 atoms): 72 to 100 s each on 16 vCPUs (AMD EPYC).", "r²SCAN relaxation of the superlattice (140 atoms): 147 s on 16 vCPUs (Intel Xeon)."]}